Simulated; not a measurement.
{"step": "Rh(acac)(cod)* → Rh(cod)* + acac*", "covered_by": "O*, 12 in the cell, or 7.6 a nm²", "abbreviations": {"acac": "acetylacetonate, C5H7O2", "cod": "1,5-cyclooctadiene, C8H12"}, "face": "Rh(111)", "about": "Part of a network of reactions for the thermal atomic layer deposition of Rh on itself. The slab was cut from the crystal at rev-vdW-DF2's lattice (a = 3.811 Å), and is 6.6 Å thick, with its lowest 50% of atoms held. In rev-vdW-DF2's tests of this slab with Cl, CO and an adatom, a finer k-mesh than the energies' moved an energy of adsorption by up to 0.01 eV (0.6%), a wider cell (where the site was the same) by 0.04 eV (2.1%), and more held layers by 0.06 eV (3.0%), where the percentages are of those energies' mean size. The clean slab has no moment in rev-vdW-DF2, but r²SCAN+rVV10 has a magnetic state that is 3 meV an atom lower, which isn't used.", "method": "Plane-wave PAW DFT in our DFT code. rev-vdW-DF2 made the structures and vibrations, from starts that learned potentials proposed, and r²SCAN+rVV10, optB88-vdW and RPBE are single points on those structures. optB88-vdW is close kin to rev-vdW-DF2, so their agreement shows little. RPBE has no dispersion, so it binds large fragments too weakly, to the slab and to each other. A star marks what is adsorbed. Energies are electronic, with no zero-point energy unless they say so. PET-MAD ran with D3 dispersion. The slab is Rh100, with its lowest 50 atoms held, in a cell of 1.57 nm² by 27.5 Å, with a dipole correction. Its k-mesh is 2×2 shifted for structures and 3×3 for energies, which are extrapolated from a Gaussian smearing of 0.2 eV. Each energy had a search for lower electronic states. rev-vdW-DF2's also tested for a magnet, and the other methods have spin only where it found one. In a bond or a structure the slab's atoms are marked (s) and the layer's (l), and z is from the slab's highest atom under the layer alone. Atoms count as bonded within 1.22 times the sum of their covalent radii plus 0.1 Å, and hollows of different stacking aren't told apart. Wavenumbers are with the slab held still, so by the reduced mass the stretch of a bond to one of its atoms is too low, by up to about half where that atom is much the lighter. The layer is held still too, so the stretch of a heavy atom's bond to one of its light atoms can be several times too low. The layer's copies are spectators, and whatever the equation names is added to them. Every structure has that same count, which stay whole on the slab but are arranged anew, and its energy is taken against the layer alone, as its own search arranged it, which needn't be the lowest way. What is added can squeeze the spectators into the rest of a small cell, which can cost more than on a wide face at this coverage. Only a metal atom that is added, bare or in a complex, may bond to spectators, and not if one of its ligands is their like. Any other bond to one counts as another species, and so as another step. Whether such a layer would form, or last at a process's temperature, isn't tested here. Each reactant and product is at its lowest found, in a cell of its own with the whole layer. But Rh(acac)(cod)* was sought by landing the free molecule, so a lower form may lie behind a barrier. A path may pass through such a form, and the values still count from the given one.", "the_layer_alone_in_rev-vdW-DF2": {"copies_by_their_bonds": {"O to 3 Rh": 12}}, "search": "The learned potential PET-MAD began 32 scans, tried tops in 112 further arrangements of the spectators, and refined the lowest. DFT tried 4 of its lowest paths, and a lower one may exist. Moves between sites, of the spectators too, are taken to be faster than the step.", "known_errors": ["Against 15 barriers of small molecules on Ru, Rh, Ir and NiAl, derived from measurements (three are those of functionals that match molecular beams, one of them RPBE), the mean absolute error was 0.41 eV (46% of the mean size) in rev-vdW-DF2, 0.50 (55%) in r²SCAN+rVV10, 0.35 (39%) in optB88-vdW and 0.16 (18%) in RPBE. On average rev-vdW-DF2 put the 7 from the gas 0.56 eV (77%) too low, the 5 splittings on the surface 0.29 eV (31%) too low and the 3 recombinations 0.28 eV (22%) too high. In rev-vdW-DF2, 29 differences between them of over 0.2 eV (0.87 on average) were 58% off, and 86% had the right sign. So rev-vdW-DF2 missed our pass mark (0.2 eV and 25%, with differences under 50% off and 85% right in sign). RPBE met it. Trends between faces are barely tested. No measured case had a halogen, a precursor or a large ligand, or was on Mo or a silicide.", "In all 26 whole reactions that were checked against tabulated enthalpies (of metal halides, carbonyls and RuO₄), all four methods put the way from the gaseous precursor to the film too far uphill, by a mean 1.6 to 1.9 eV a molecule (47% to 57% of the mean size). Their spread doesn't show this error, and how it's shared among the steps is unknown.", "That check is of clean faces. Among spectators only two values were checked, water's binding among O on Ru and CO's barrier to burning among O on Rh (with 0.44 of a layer, against the measured 0.5), and the mean absolute error was 0.18 eV (20% of the mean size) in rev-vdW-DF2, 0.33 (37%) in r²SCAN+rVV10, 0.18 (21%) in optB88-vdW and 0.27 (30%) in RPBE. These are too few for a pass.", "A lower arrangement may exist. A fragment that is no step's reactant has seldom had such a start.", "Of 161 random states and tops on covered faces, a search twice as long from another seed found one lower by over 0.1 eV for 29 (18%), by 1.12 eV at most, and only a higher one for 25. It found one for 1 of the 2 that had none.", "In 14 random cases with no spin in the narrower cells, VASP's r²SCAN+rVV10 gave the saddles' heights over their two ends within 0.008 eV of this program's on average (1.0% of their mean size), and 0.04 eV at worst."], "outcome": "The top is a saddle that was converged on DFT's forces, with a negative curvature along its mode. DFT relaxations from its two sides gave the structures before and after it. Those could stop at 0.05 eV/Å, so either may be a shelf and no true minimum.", "top_above_the_reactants_eV": {"covered": {"rev-vdW-DF2": 0.98, "r²SCAN+rVV10": 1.05, "optB88-vdW": 1.05, "RPBE": 1.27, "range": "0.29 eV, 27% of their mean size (0.07 eV without RPBE)"}, "clean": {"rev-vdW-DF2": 0.35, "r²SCAN+rVV10": 0.48, "optB88-vdW": 0.36, "RPBE": 0.08}}, "top_above_the_free_molecule_eV": {"covered": {"rev-vdW-DF2": -0.7, "r²SCAN+rVV10": -1.25, "optB88-vdW": -0.9, "RPBE": 2.5, "range": "3.75 eV, 280% of their mean size (0.55 eV without RPBE)", "signs": "differ, but only by RPBE's"}, "clean": {"rev-vdW-DF2": -2.33, "r²SCAN+rVV10": -2.9, "optB88-vdW": -2.38, "RPBE": 0.59}}, "rise_of_the_top_from_the_clean_face_eV": {"rev-vdW-DF2": 1.64, "r²SCAN+rVV10": 1.65, "optB88-vdW": 1.48, "RPBE": 1.91, "range": "0.43 eV, 26% of their mean size (0.17 eV without RPBE)", "signs": "agree"}, "entrance": "PET-MAD pressed the molecule through the layer onto the slab and lifted it off in several ways, and DFT relaxed only the highest point of the lowest one or two, with the height of its centre held and springs that keep its bonds from stretching far, which can raise it. A point whose layer then moved by over 0.8 Å is passed over, so the easiest way in may be lower. It lay 3.1 Å from the slab, and at -0.56 eV against the free molecule in rev-vdW-DF2. So no clear barrier over the gas was seen, but the potential may hide one further in.", "rates": {"about": "By transition-state theory, at kT/h over the highest in free energy of the top and the two sides, with no tunnelling, diffusion or count of equivalent paths. Where two fragments meet, a constant is per site, and is to be multiplied by both coverages. The adsorbate's atoms vibrate harmonically on a rigid slab, with imaginary modes and those under 50 cm⁻¹ raised to that, which understates the entropy of what is loosely bound. They leave out the layer's own vibrations and the entropy of its arrangements. The products apart have no energy here, so no rise to them is counted.", "°C": [200, 300, 400], "forward": {"rev-vdW-DF2_zero_point_change_to_the_top_eV": -0.04, "rev-vdW-DF2_prefactor_over_the_top_at_300_°C_per_s": "1.3e+13", "log10_rate_constant_per_s": {"rev-vdW-DF2": [3.1, 4.9, 6.2], "r²SCAN+rVV10": [2.3, 4.3, 5.6], "optB88-vdW": [2.3, 4.2, 5.6], "RPBE": [0.0, 2.3, 4.0], "range": [3.1, 2.6, 2.2], "range_without_RPBE": [0.8, 0.7, 0.6]}}, "from_the_gas": {"about": "Of an ideal gas that is trapped at every collision, and then either leaves or takes this step, on 15 sites a nm². It assumes a free way to where the path begins, which may be a ready hole in the layer, so the real chance may be orders of magnitude lower.", "collisions_per_site_and_s_at_10_Pa": [4600.0, 4200.0, 3800.0], "log10_chance_per_collision_if_the_way_in_is_free": {"rev-vdW-DF2": [0.0, -0.3, -0.8], "r²SCAN+rVV10": [0.0, 0.0, 0.0], "optB88-vdW": [0.0, 0.0, -0.1], "RPBE": [-32.8, -28.1, -24.7], "range": [32.8, 28.1, 24.7], "range_without_RPBE": [0.0, 0.3, 0.8]}}}, "in_rev-vdW-DF2": {"apart": {"Rh(acac)(cod)*": "Rh to 1 Rh; C to 1 Rh; O to 1 Rh; Rh to a spectator's O"}, "along_the_path": {"before": {"eV_against_the_top_on_the_structures_mesh": -0.12, "parting_Rh1–O7_Å": 2.23, "bonded": "Rh to 3 Rh; C to 1 Rh; O to 1 Rh"}, "top": {"eV_against_the_top_on_the_structures_mesh": 0.0, "parting_Rh1–O7_Å": 2.29, "bonded": "Rh to 3 Rh; C to 1 Rh; O to 1 Rh"}, "after": {"eV_against_the_top_on_the_structures_mesh": -0.35, "parting_Rh1–O7_Å": 3.02, "bonded": "Rh to 3 Rh; O to 1 Rh (×2); C to 1 Rh"}}, "at_the_top": {"bonds_to_the_slab_Å": {"Rh1–Rh(s)": [2.71, 2.71, 2.79], "C8–Rh(s)": [2.17], "O15–Rh(s)": [2.1]}, "own_bonds_Å": {"C2–C6": 1.5, "Rh1–O7": 2.29, "C6–O7": 1.26, "C6–C8": 1.47, "C8–C10": 1.47, "C10–C11": 1.5, "C10–O15": 1.26, "Rh1–C16": 2.15, "Rh1–C18": 2.15, "C16–C18": 1.42, "C18–C20": 1.52, "C20–C23": 1.54, "Rh1–C26": 2.14, "C23–C26": 1.51, "Rh1–C28": 2.17, "C26–C28": 1.42, "C28–C30": 1.52, "C16–C33": 1.51, "C30–C33": 1.54}, "bader_charge_e": 0.3, "bader_charges_e": {"Rh1": 0.42, "C2": -0.0, "C6": 0.82, "O7": -1.12, "C8": -0.13, "C10": 0.82, "C11": -0.0, "O15": -1.07, "C16": -0.06, "C18": -0.09, "C20": 0.05, "C23": 0.05, "C26": -0.07, "C28": -0.07, "C30": 0.05, "C33": 0.05}, "work_function_eV": {"the_layer_alone": 6.37, "with_it": 4.59}, "wavenumbers_cm-1": "52i 45 52 57 68 81 88 99 110 114 126 134 171 176 182 195 201 229 241 261 269 318 339 354 377 414 437 452 474 484 521 529 578 640 662 670 769 770 810 818 842 844 855 875 880 936 945 959 965 975 977 979 994 998 1020 1052 1070 1139 1148 1156 1166 1185 1199 1212 1224 1277 1282 1301 1314 1320 1330 1336 1351 1356 1394 1396 1409 1415 1417 1422 1434 1446 1455 1463 1470 1506 2899 2902 2922 2929 2950 2956 2966 2978 2991 2995 2996 3000 3007 3022 3023 3025 3052 3056 3061", "to_the_nearest_spectators_Å": ["H13–O(l) 2.36", "H17–O(l) 2.37", "H3–O(l) 2.42"], "structure_Å": "Rh1 0.00 0.00 2.12; C2 -4.08 1.72 3.26; H3 -4.35 0.65 3.22; H4 -3.88 2.01 4.31; H5 -4.93 2.33 2.91; C6 -2.84 1.98 2.45; O7 -2.05 1.02 2.24; C8 -2.57 3.38 2.07; H9 -3.37 4.04 2.42; C10 -1.24 3.87 2.43; C11 -1.12 4.91 3.50; H12 -1.41 4.47 4.47; H13 -1.82 5.74 3.29; H14 -0.09 5.29 3.56; O15 -0.17 3.38 1.96; C16 1.80 0.49 3.19; H17 2.34 1.24 2.61; C18 0.67 0.96 3.92; H19 0.41 2.01 3.77; C20 0.13 0.32 5.19; H21 -0.25 1.10 5.86; H22 0.94 -0.19 5.73; C23 -1.01 -0.67 4.87; H24 -1.12 -1.42 5.68; H25 -1.97 -0.13 4.83; C26 -0.83 -1.37 3.55; H27 -1.75 -1.74 3.08; C28 0.39 -1.91 3.07; H29 0.30 -2.68 2.30; C30 1.69 -1.95 3.87; H31 2.22 -2.87 3.61; H32 1.45 -2.01 4.94; C33 2.59 -0.74 3.56; H34 3.26 -0.51 4.41; H35 3.25 -0.99 2.72; Rh(s) -0.12 -1.45 -0.17; Rh(s) -1.43 0.87 -0.11; Rh(s) 1.21 0.82 -0.18; Rh(s) -2.78 3.16 -0.09; Rh(s) -0.13 3.17 -0.13; O(l) -2.72 6.24 1.17; O(l) 3.84 2.36 1.16; O(l) -4.14 -0.56 1.15"}}, "notes": ["On the clean face, the Rh–O distance is already 2.63 Å in the minimum before the saddle, which is past what counts as a bond.", "In RPBE the reactant lies above the free molecule at this structure, so barriers and rates from that state mean little there."], "run_times": ["a search for a fragment's layers with the learned potential PET-MAD (133 atoms): 1,316 s on 16 vCPUs (AMD EPYC).", "anneals by molecular dynamics, and relaxations with a learned potential, and not DFT (112 atoms): 91 s on one shared H100.", "relaxations with a learned potential, and not DFT (112 atoms): 1 s on one shared H100.", "rev-vdW-DF2 relaxation of a slab in our DFT code, 5 runs (112 atoms): 83 to 150 s each on 16 vCPUs (AMD EPYC).", "rev-vdW-DF2 single point on a slab in our DFT code, with a search for lower electronic states, 4 runs (112 to 147 atoms): 72 to 944 s each on 16 vCPUs (AMD EPYC).", "a search for a fragment's poses with the learned potential PET-MAD (135 atoms): 2,110 s on 16 vCPUs (AMD EPYC).", "a search for a step's saddles with the learned potential PET-MAD, 2 runs (135 to 147 atoms): 2,506 to 4,032 s each on 16 vCPUs (AMD EPYC, Intel Xeon).", "a search for a fragment's poses among spectators with the learned potential PET-MAD (147 atoms): 2,195 s on 16 vCPUs (AMD EPYC).", "rev-vdW-DF2 search for a saddle and its ends in our DFT code, with the learned potential PET-MAD choosing the steps (147 atoms): 8,351 s on 16 vCPUs (AMD EPYC).", "r²SCAN+rVV10 single point on a slab in our DFT code, with a search for lower electronic states, 2 runs (112 to 147 atoms): 408 to 1,033 s each on 16 vCPUs (AMD EPYC, Intel Xeon).", "optB88-vdW single point on a slab in our DFT code, with a search for lower electronic states, 2 runs (112 to 147 atoms): 104 to 187 s each on 16 vCPUs (AMD EPYC).", "RPBE single point on a slab in our DFT code, with a search for lower electronic states, 2 runs (112 to 147 atoms): 100 to 130 s each on 16 vCPUs (AMD EPYC).", "rev-vdW-DF2 force constants of an adsorbate by finite differences in our DFT code, 6 runs (147 atoms): 1,496 to 4,556 s each on 16 vCPUs (AMD EPYC, Intel Xeon)."]}